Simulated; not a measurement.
{"formula": "La8Co2S", "space_group": "C2/m", "property": "electric field gradients and quadrupole couplings", "method": {"name": "r²SCAN", "program": "dft", "known_error": "In our tests on 74 crystals, none a known magnet or with a U, 83 quadrupole couplings lay typically 10% from the measured ones, but small ones can be far off, and in four salts with nearly degenerate d orbitals Fe's Mössbauer splittings were mostly 1.6 to 3 times too large."}, "notes": ["The gradients are for atoms at rest. Vzz is the tensor's principal value of largest size. A coupling is the size of eQVzz/h, for the isotope's tabulated quadrupole moment Q (Stone, IAEA, INDC(NDS)-0833, 2021). A site's number counts its element's sites in the structure's order.", "The gradients are those of the magnetic state, whose order, uneven filling of the orbitals or slight distortion can give a site a gradient or an asymmetry that the structure's symmetry forbids. Where it makes a site's atoms differ, the largest is given. An NQR line leaves out the hyperfine field of that order, which would split it.", "The remaining notes are on the crystal's structure and ground state.", "r²SCAN can give a metal moments that are too large, or that the real one lacks, and can choose the wrong order."], "caution": "Some of these results are doubtful; see the notes after them.", "values": {"sites": {"La1": {"Vzz_1e21_V_per_m2": 2.91, "asymmetry": 0.91, "isotope": "139La", "quadrupole_coupling_size_MHz": 14.5, "highest_NQR_line_MHz": 2.83}, "La2": {"Vzz_1e21_V_per_m2": -10.6, "asymmetry": 0.06, "isotope": "139La", "quadrupole_coupling_size_MHz": 53.0, "highest_NQR_line_MHz": 11.4}, "La3": {"Vzz_1e21_V_per_m2": -5.99, "asymmetry": 0.55, "isotope": "139La", "quadrupole_coupling_size_MHz": 29.8, "highest_NQR_line_MHz": 6.19}, "La4": {"Vzz_1e21_V_per_m2": 7.65, "asymmetry": 0.43, "isotope": "139La", "quadrupole_coupling_size_MHz": 38.1, "highest_NQR_line_MHz": 8.01}, "Co": {"Vzz_1e21_V_per_m2": -3.87, "asymmetry": 0.61, "Vzz_axis": "at 74° to its shortest bond (to La)", "isotope": "59Co", "quadrupole_coupling_size_MHz": 39.3, "highest_NQR_line_MHz": 8.08}, "S": {"Vzz_1e21_V_per_m2": 1.22, "asymmetry": 0.38, "isotope": "33S", "quadrupole_coupling_size_MHz": 2.05, "highest_NQR_line_MHz": 1.05}}}, "structure": {"cell": {"a": 19.214, "b": 3.869, "c": 9.183, "beta": 94.99}, "sites": [["La", "4i", 0.1047, 0, 0.5619], ["La", "4i", 0.1535, 0, 0.9626], ["La", "4i", 0.2796, 0, 0.6705], ["La", "4i", 0.4799, 0, 0.7701], ["Co", "4i", 0.3334, 0, 0.2462], ["S", "2a", 0, 0, 0]], "relaxed_in": "r²SCAN", "starting_structure": "a calculated one from the Alexandria database"}, "ground_state": {"method": "r²SCAN", "program": "dft", "energy_above_hull_meV_per_atom": 107, "magnetic_order": "antiferromagnetic"}, "notes_on_the_results": {"notes": ["By Löwdin's projections, Co's d orbitals hold 7.94 electrons, and dxy + dx²−y² − (dxz + dyz)/2 − dz² is +0.06, with z along the axis of Vzz. These counts move charge from anions to cations, so they compare only between sites with like neighbours, and to about 0.03 electron. A positive imbalance makes Vzz more positive, but uneven p orbitals, which aren't counted, often outweigh it.", "At La1, La2, La3, La4 and S, a coarser mesh of k-points may change the gradient by up to a quarter, or by 0.04 × 10²¹ V/m² where it is small.", "Where the asymmetry is near 1, Vzz's sign and axis say little."]}, "run_times": {"this_property": ["r²SCAN single point with electric field gradients, with its SCF unconverged, 2 runs (22 atoms, 288 k-points, spin-polarised): 15 to 17 min each on 16 vCPUs.", "r²SCAN single point with electric field gradients (22 atoms, 288 k-points, spin-polarised): 19 min on 32 vCPUs (Intel Xeon).", "r²SCAN single point with electric field gradients (22 atoms, 140 k-points, spin-polarised): 26 min on 16 vCPUs (Intel Xeon).", "r²SCAN single point (22 atoms, 140 k-points, spin-polarised): 22 min on 16 vCPUs (Intel Xeon).", "Together these used 31 vCPU-hours."]}}